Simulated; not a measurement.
{"formula": "Li5S2Cl", "space_group": "P2_1/c", "property": "effective masses", "method": {"name": "r²SCAN without spin–orbit coupling or phonons, as the bare bands' conductivity masses, averaged over each edge's carriers at 300 K", "program": "The DFT code and BoltzTraP2 26.3.1", "known_error": "In our tests against HSE06 with spin–orbit coupling, r²SCAN's mean masses were 8% off for the electrons of 12 semiconductors and 13% off for the holes of nine, which were mostly too light."}, "notes": ["A carrier's mass is the harmonic mean over directions.", "The distance to the next band is the least at one k-point, among the states within 0.1 eV of the edge.", "Coordinates of k are in the reciprocal axes of the conventional cell.", "The remaining notes are on the crystal's structure and ground state.", "The gap in r²SCAN is typically 20 to 30% too narrow, by our tests."], "structure": {"cell": {"a": 9.977, "b": 7.819, "c": 6.978, "beta": 105.88}, "sites": [["Li", "4e", 0.0171, 0.1312, 0.1933], ["Li", "4e", 0.2315, 0.1316, 0.652], ["Li", "4e", 0.2427, 0.6148, 0.6481], ["Li", "4e", 0.4063, 0.125, 0.0419], ["Li", "4e", 0.4252, 0.6277, 0.0556], ["S", "4e", 0.1519, 0.1249, 0.9441], ["S", "4e", 0.499, 0.1237, 0.7479], ["Cl", "4e", 0.1764, 0.6295, 0.9546]], "relaxed_in": "r²SCAN", "starting_structure": "a calculated one from the Alexandria database"}, "values": {"electron_mass_mₑ": 0.49, "electron_masses_by_direction_mₑ": {"along b": 0.41, "at 2° from [10−1]": 0.45, "at 23° from [101]": 0.72}, "electron_density_of_states_mass_mₑ": 0.58, "effective_density_of_conduction_states_at_300_K_per_cm3": 1.1e+19, "conduction_bottom_at": "zone-boundary point k = (0.5, 0, 0)", "distance_to_the_next_conduction_band_eV": 0.0, "hole_mass_mₑ": 2.4, "hole_masses_by_direction_mₑ": {"at 5° from a": 1.4, "at 5° from the normal to the ab plane": 3.0, "along b": 5.6}, "hole_density_of_states_mass_mₑ": 2.5, "effective_density_of_valence_states_at_300_K_per_cm3": 1e+20, "valence_top_at": "Γ", "distance_to_the_next_valence_band_eV": 0.05}, "ground_state": {"method": "r²SCAN", "program": "dft", "energy_above_hull_meV_per_atom": 43, "magnetic_order": "none"}, "run_times": {"this_property": ["r²SCAN single point with band energies, 6 runs (32 atoms, 24 k-points): from 6 s (bands at 9 k-points) to 39 s (bands at 261 k-points) on 16 vCPUs, summing to 2.3 min.", "BoltzTraP2, band interpolation and Boltzmann transport (32 atoms, 8 bands, 525 irreducible k-points): 15 s on 4 vCPUs (AMD EPYC).", "Together these used 37 vCPU-minutes."]}}